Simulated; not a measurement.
{"formula": "AgSc(SeO4)2", "space_group": "C2/m", "property": "electric field gradients and quadrupole couplings", "method": {"name": "r²SCAN", "program": "dft", "known_error": "In our tests on 74 crystals, 83 quadrupole couplings of various elements lay typically 10% from the measured ones, and within 25% four times in five, though small ones can be far off."}, "notes": ["The gradients are for atoms at rest. Vzz is the tensor's principal value of largest size. A coupling is the size of eQVzz/h, for the isotope's tabulated quadrupole moment Q (Stone, IAEA, INDC(NDS)-0833, 2021). A site's number counts its element's sites in the structure's order.", "The remaining notes are on the crystal's structure and ground state.", "r²SCAN puts Cu's and Ag's filled d levels too high, so such a compound's gap is typically 0.8 to 1.5 eV too narrow, and can close."], "caution": "Some of these results are doubtful; see the notes after them.", "values": {"sites": {"Ag": {"Vzz_1e21_V_per_m2": -6.58, "asymmetry": 0.51}, "Sc": {"Vzz_1e21_V_per_m2": -1.67, "asymmetry": 0.84, "Vzz_axis": "towards a neighbouring O", "isotope": "45Sc", "quadrupole_coupling_size_MHz": 8.86, "highest_NQR_line_MHz": 1.76}, "Se": {"Vzz_1e21_V_per_m2": -5.83, "asymmetry": 0.3}, "O1": {"Vzz_1e21_V_per_m2": 17.0, "asymmetry": 0.1, "isotope": "17O", "quadrupole_coupling_size_MHz": 10.5, "highest_NQR_line_MHz": 3.14}, "O2": {"Vzz_1e21_V_per_m2": 18.6, "asymmetry": 0.2, "isotope": "17O", "quadrupole_coupling_size_MHz": 11.5, "highest_NQR_line_MHz": 3.43}, "O3": {"Vzz_1e21_V_per_m2": 16.8, "asymmetry": 0.13, "isotope": "17O", "quadrupole_coupling_size_MHz": 10.4, "highest_NQR_line_MHz": 3.11}}}, "structure": {"cell": {"a": 8.59, "b": 5.611, "c": 7.308, "beta": 91.4}, "sites": [["Ag", "2a", 0, 0, 0], ["Sc", "2c", 0, 0, 0.5], ["Se", "4i", 0.3531, 0, 0.2694], ["O", "4i", 0.233, 0, 0.4414], ["O", "4i", 0.2693, 0, 0.0695], ["O", "8j", 0.0337, 0.2614, 0.7061]], "relaxed_in": "r²SCAN", "starting_structure": "a calculated one, made by putting other elements into a structure from the Materials Project or the Crystallography Open Database and relaxing it with the learned potential PET-OMat"}, "ground_state": {"method": "r²SCAN", "program": "dft", "energy_above_hull_meV_per_atom": 12, "magnetic_order": "none"}, "notes_on_the_results": {"notes": ["Where the asymmetry is near 1, Vzz's sign and axis say little."]}, "run_times": {"this_property": ["r²SCAN single point with electric field gradients (12 atoms, 240 k-points): 20 s on 4 vCPUs (AMD EPYC)."]}}